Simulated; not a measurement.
{"formula": "Ag4TeSe5", "space_group": "I4/m", "property": "surface energy and work function", "of": {"face": "(1 0 1)", "termination": "half a plane of Se, with Ag at 0.49 Å and Se at 0.94 Å beneath it as cut"}, "method": {"name": "r²SCAN on a slab", "program": "dft"}, "notes": ["The cut leaves half of one plane on each side, and a face that ends in a whole plane can have very different values.", "The cut breaks 17.2 Ag–Se (2.78 to 2.88 Å) and 2.2 Te–Se (2.78 Å) bonds per nm², for the two new faces together.", "The slab is bare and stoichiometric. A learned potential (PET-OMat) chose its cut and starting positions, from which r²SCAN relaxed it.", "The values leave out spin–orbit coupling."], "caution": "Some of these results are doubtful; see the notes after them.", "structure": {"cell": {"a": 8.874, "c": 5.556}, "sites": [["Ag", "8h", 0.2031, 0.3951, 0], ["Te", "2a", 0, 0, 0], ["Se", "2b", 0, 0, 0.5], ["Se", "8h", 0.0896, 0.699, 0]], "relaxed_in": "r²SCAN", "starting_structure": "a calculated one from the Alexandria database", "slab": {"atoms": 60, "thickness_A": 14.1, "surface_cell": {"a": 6.86, "b": 13.73, "gamma": 99.4}}}, "values": {"surface_energy_J_per_m2": null, "work_function_eV": null}, "ground_state": {"method": "r²SCAN", "program": "dft", "energy_above_hull_meV_per_atom": 17, "magnetic_order": "none"}, "notes_on_the_results": {"notes": ["More than 3.5 Å below the face, neighbouring atoms move 0.7 Å against each other as the slab relaxes, so it may no longer be a piece of this crystal. So its figures are unreliable, and none is given as a value."], "on_the_method": {"known_error": "None applies, since it gives no value."}}, "run_times": {"this_property": ["The learned potential PET-OMat, first guess at the structure, which DFT may not use (10 atoms): 13 s on 4 vCPUs (AMD EPYC).", "The learned potential PET-OMat, screening and relaxations of candidate slabs, 3 runs (at most 112 atoms): from 78 s (1 face) to 9.8 min (14 faces) on 16 vCPUs, summing to 13 min.", "r²SCAN relaxation in a fixed cell, 4 runs (cell with vacuum): from 33 s (20 atoms, 49 k-points, 6 steps) to 9.9 min (60 atoms, 18 k-points, 20 steps) on 16 vCPUs (AMD EPYC), summing to 14 min.", "r²SCAN single point, 8 runs: from 31 s (20 atoms, 100 k-points, cell with vacuum) to 2.2 min (60 atoms, 32 k-points, cell with vacuum) on 16 vCPUs (AMD EPYC), summing to 8.9 min.", "Together these used 9.7 vCPU-hours.", "These runs were for 4 cuts of its faces together."]}}